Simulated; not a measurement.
{"property": "capture of carriers at a defect's level", "host": "β-Si₃N₄", "formula": "Si3N4", "space_group": "P6_3/m", "defect": "Si on a site of N next to a vacancy of N", "symbol": "Si_N–v_N", "level": "(0/-1)", "lies_on": "site 1 of N's 2 kinds (3 Si at a mean 1.73 Å in the crystal) and site 2 of N's 2 kinds (3 Si at a mean 1.74 Å in the crystal)", "method": "Every value is calculated by DFT, and not measured, in our plane-wave PAW DFT code. Each is under its method's name: the screened hybrid HSE06; DD-r²SCAN, which is r²SCAN with a share of 1/ε∞ = 0.248 of unscreened exact exchange; the middle-range hybrid HISS; or plain r²SCAN, whose gap is too narrow. The cell has 168 sites, on r²SCAN's lattice, with one mean-value k-point and smooth cutoffs centred on 480 eV (HSE06 and HISS) and 510 eV (DD-r²SCAN and r²SCAN). Each charge's start came from a search of many sites, shapes and spins in r²SCAN and HSE06, on an earlier build. HSE06 relaxed those starts. To find two states that a downhill path joins, one charge's structure is then given the other charge and relaxed. Each method relaxed both states at those spins, and followed each along the line through the minima, with closed shells kept unpolarised. Lower electronic states were searched for at both minima's structures, and not at the other points. The points take a looser SCF tolerance than the default, which moved a test's energy by under 0.2 meV. Where the carrier leaves its orbital on the defect, the difference of the two curves is extended as a straight line. Levels have Kumagai and Oba's correction (Phys. Rev. B 89, 195205), and count from that method's own band edges. The ions beyond the cell are added, as a second vibration that a point charge displaces, to the relaxation energies, Huang–Rhys factors, light, barriers and cross-sections. Cross-sections follow Alkauskas, Yan and Van de Walle (Phys. Rev. B 90, 075202), on each method's anharmonic curves. All take HSE06's electron–phonon coupling with the bands within 26 meV of the edge, uncorrected for the cell's charge, and a point charge's Sommerfeld factor at HSE06's harmonic mean mass. That analysis is by our own code. There is no spin–orbit coupling, dispersion term, vibrational entropy or narrowing of the gap by vibrations.", "lab_check": {"result": "This kind missed most of the marks that were set before it was compared with measurements. Only its levels passed. The figures are HSE06's, mostly for Si, Ge and GaN, and no gate oxide or silicon nitride was checked.", "levels": "Passed in HSE06 and DD-r²SCAN, and missed in the other two. 55 of 57 were found, and missed by 0.13 eV on average (10% of the gap), and by up to 0.67. DD-r²SCAN's missed by 0.13, HISS's by 0.18 and r²SCAN's by 0.28. Differences within a host missed by 0.14 eV, which is 90% of their mean size, though those over 0.2 eV had the right sign in 93% of pairs. The only three in oxides (Ga₂O₃ and ZnO) were all about 0.4 eV too shallow (34 to 71% of their depth). HSE06's gaps of GaN and AlN are 8% too narrow, and the other hybrids' 5 to 16% too wide. Oxides' gaps may be further off.", "relaxation_energies": "Missed. 20 were too large by 0.17 eV on average (53% of the measured mean), as an offset and not a factor, and the other hybrids' were larger still. In GaN about 0.07 eV of that comes from how the measured ones are defined. Changes within a host were good to 28%, and those over 0.1 eV had the right sign in 96% of pairs. Ten phonon energies were 37% too low, largely as they leave out the ions beyond the cell.", "light": "Missed. All 16 energies were too low, by 0.45 eV on average (17%; DD-r²SCAN's missed by 12% and HISS's by 11%) and by up to 1.3 in ZnO, though changes over 0.2 eV within a host all had the right sign. Ten widths in GaN were within 11% on average, but their order was unreliable.", "cross_sections": "Missed badly. 30 of 44 got a value. The 16 that release under three times their relaxation energy were off by a median factor of 10, and by up to 10⁵. The other 14 were off by a median factor of about 6,000, and by up to 10¹⁰ or more, nearly all too low, as were all 7 at attractive centres.", "barriers": "Missed. The cross-sections' own had a value for only 11, which missed by 0.02 eV on average, or as much as their size. Of the 16 classical barriers on the curves, 8 were under 0.1 eV, and the rest were 0.12 to 2.3 eV. So a high barrier or a small cross-section here doesn't show that the real capture is slow."}, "known_error": "A random sample, of 69 levels of 25 defects, was repeated in HSE06 in a cell about twice as large, at one k-point. In gaps over 2 eV the levels moved by 0.3% of the gap on average, the relaxation energies by 1.5% of their mean and the barriers by 5% of theirs. In narrower gaps those were 1.3%, 7% and 27%, the last mostly in a few cases. Cross-sections typically moved under twofold, but at worst by over 10⁵ (in Ge). By the later, fuller set of those repeats, about one in nine distances between the minima, and one in seven Huang–Rhys factors, moved by 10% or more. Searching 26 crossings in all coordinates changed their barriers by about 20% of their mean, and lowered 5 by over 0.1 eV. In a small cell, VASP's HSE06 repeated 172 sums of the two relaxation energies to 0.3% of their mean in the wider gaps, and to 0.5% in the narrower. In one more it ended in another electronic state, and was 55% higher. A barrier that rests on an extended curve is rough. Searching 61 defects again, with three times the random moves, found a lower state at 7 of their 183 stable charges (4%).", "definitions": "Q is the mass-weighted distance along the straight line from the higher charge's minimum (x = 0) to the lower's (x = 1). A charge's relaxation energy is its energy at the other's structure above its own minimum. Its phonon energy is from the cell's curvature along Q about that minimum, and its Huang–Rhys factor counts the phonons in its relaxation. A barrier on the curves is the least classical energy at which the two states meet, with the carrier at its band's edge. Tunnelling or a crossing off the line can make a real activation energy far lower, and a repulsive centre's field adds to it. Marcus's is (released − λ)²/4λ, for the mean relaxation energy λ, where the two are within twofold. A capture is inverted if it releases more than the final charge's relaxation energy. Light's energies are vertical ones, between the level and that band's edge. They're given where they lie in the gap and both charges keep the carrier on the defect, and don't show that it glows. A width is at half height, for a Gaussian. It takes one vibration along the line for all those in the cell, and so is narrower than they would give wherever soft and stiff ones both take part. A cross-section is for direct capture by many phonons alone, into one final structure, and is the coefficient over √(3kT/m), with the density-of-states mass. It leaves out capture through excited or hydrogen-like states, other vibrations, Auger capture and light, so a real one can be far larger. The carrier is taken to be in its band, though many oxides trap holes by themselves. A host's atom between the sites, with an empty site beside it, has sometimes just swung aside by about 1 Å, with its bonds whole. A small v is a vacancy.", "notes_with_values_in_HSE06_unless_they_name_another_method": ["Some of these results are doubtful; see the notes after them."], "band_gap_eV": {"HSE06": 5.77, "DD-r²SCAN": 6.95, "HISS": 6.62, "r²SCAN": 4.99}, "level_above_valence_band_eV": {"HSE06": 3.75, "DD-r²SCAN": 4.3, "HISS": 4.34, "r²SCAN": 3.08}, "distance_between_the_minima_u½Å": {"HSE06": 1.67, "DD-r²SCAN": 1.66, "HISS": 1.63, "r²SCAN": 1.67}, "longest_move_of_an_atom_Å": {"HSE06": 0.18, "DD-r²SCAN": 0.18, "HISS": 0.18, "r²SCAN": 0.18}, "part_of_each_relaxation_energy_from_ions_beyond_the_cell_eV": 0.21, "states": [{"charge": 0, "net_spin_μB": 0, "structure_in_HSE06": "One Si lies 0.84 Å from a 3-fold site of N, with 4 Si at 2.14 to 2.33 Å. A 3-fold site of N is empty, 2.09 Å from the Si. Of the host's other atoms, these have drawn together: Si–Si from 3.00 to 2.37 Å.", "relaxation_energy_eV": {"HSE06": 0.75, "DD-r²SCAN": 0.79, "HISS": 0.8, "r²SCAN": 0.73}, "phonon_energy_meV": {"HSE06": 41, "DD-r²SCAN": 42, "HISS": 44, "r²SCAN": 40}, "Huang_Rhys_factor": {"HSE06": 15.0, "DD-r²SCAN": 15.0, "HISS": 15.0, "r²SCAN": 15.0}}, {"charge": -1, "net_spin_μB": 1, "structure_in_HSE06": "One Si lies 0.82 Å from a 3-fold site of N, with 4 Si at 2.15 to 2.32 Å. A 3-fold site of N is empty, 2.14 Å from the Si. Of the host's other atoms, these have drawn together: Si–Si from 3.00 to 2.37 Å.", "relaxation_energy_eV": {"HSE06": 0.74, "DD-r²SCAN": 0.78, "HISS": 0.78, "r²SCAN": 0.73}, "phonon_energy_meV": {"HSE06": 41, "DD-r²SCAN": 43, "HISS": 44, "r²SCAN": 40}, "Huang_Rhys_factor": {"HSE06": 15.0, "DD-r²SCAN": 15.0, "HISS": 15.0, "r²SCAN": 15.0}}], "electron_capture": {"reaction": "Si_N–v_N(0) + e⁻ → Si_N–v_N(-1)", "centre": "neutral", "energy_released_eV": {"HSE06": 2.02, "DD-r²SCAN": 2.65, "HISS": 2.29, "r²SCAN": 1.91}, "barrier_rests_on_an_extended_curve_in": "DD-r²SCAN", "Marcus's_barrier_eV": {"HSE06": 0.55, "DD-r²SCAN": 1.12, "HISS": 0.7, "r²SCAN": 0.48}, "emitted_light_eV": {"HSE06": 1.28, "DD-r²SCAN": 1.87, "HISS": 1.5, "r²SCAN": 1.18}, "its_width_at_0_K_eV": {"HSE06": 0.51, "DD-r²SCAN": 0.52, "HISS": 0.53, "r²SCAN": 0.51}, "absorbed_light_that_frees_the_carrier_eV": {"HSE06": 2.77, "DD-r²SCAN": 3.44, "HISS": 3.09, "r²SCAN": 2.64}, "doubts_on_the_cross_section": "With the coupling at Si_N–v_N(0) instead, HSE06 gives 1.2e-19 cm².", "direct_multiphonon_cross_section_at_300_K_cm²": {"HSE06": 3.6e-21, "DD-r²SCAN": 1.4e-24, "HISS": 2.9e-22, "r²SCAN": 1.2e-20}, "its_range_among_the_hybrids_in_decades": 3.4, "in_HSE06": {"coupling_eV_per_u½Å": 0.0029, "coupling_taken_at": "Si_N–v_N(-1)", "Sommerfeld_factor_at_300_K": 1.0, "coefficient_at_300_K_cm³_per_s": 4.9e-14, "cross_section_cm²": {"150 K": 2.3e-21, "450 K": 7.5e-21}, "its_activation_energy_near_300_K_eV": 0.03}}, "hole_capture": {"reaction": "Si_N–v_N(-1) + h⁺ → Si_N–v_N(0)", "centre": "attractive", "energy_released_eV": {"HSE06": 3.75, "DD-r²SCAN": 4.3, "HISS": 4.34, "r²SCAN": 3.08}, "barrier_on_the_curves_eV": {"HSE06": "over 2.5", "DD-r²SCAN": "over 2.5", "HISS": "over 2.5", "r²SCAN": "over 2.5"}, "Marcus's_barrier_eV": {"HSE06": "over 2.5", "DD-r²SCAN": "over 2.5", "HISS": "over 2.5", "r²SCAN": 1.89}, "emitted_light_eV": {"HSE06": 3.0, "DD-r²SCAN": 3.51, "HISS": 3.54, "r²SCAN": 2.35}, "its_width_at_0_K_eV": {"HSE06": 0.52, "DD-r²SCAN": 0.53, "HISS": 0.54, "r²SCAN": 0.51}, "absorbed_light_that_frees_the_carrier_eV": {"HSE06": 4.49, "DD-r²SCAN": 5.08, "HISS": 5.12, "r²SCAN": 3.81}, "doubts_on_the_cross_section": "In HSE06 the capture releases over three times its relaxation energy, where one vibration gives far too little, and other routes usually take over. An attractive centre often captures much faster through its hydrogen-like states.", "direct_multiphonon_cross_section_at_300_K_cm²": {"HSE06": "under 1e-24", "DD-r²SCAN": "under 1e-24", "HISS": "under 1e-24", "r²SCAN": "under 1e-24"}, "in_HSE06": {"coupling_eV_per_u½Å": 0.0083, "coupling_taken_at": "Si_N–v_N(0)", "Sommerfeld_factor_at_300_K": 21.0}}, "agreement_between_methods": {"the_level_lies": {"in the gap's upper half": "HSE06, DD-r²SCAN, HISS and r²SCAN"}, "the_lower_barrier_on_the_curves_is": {"the electron's": "HSE06, DD-r²SCAN, HISS and r²SCAN"}, "the_electron's_capture_is": {"inverted": "HSE06, DD-r²SCAN, HISS and r²SCAN"}, "the_hole's_capture_is": {"inverted": "HSE06, DD-r²SCAN, HISS and r²SCAN"}, "range_of_λ_among_the_hybrids_as_percent_of_its_mean": 7}, "atoms_in_HSE06": {"orbital_that_takes_the_carrier": "By Löwdin's projections at x = 0.5 and one k-point, which can make like atoms differ, it has 39% on Si4 (mostly p), 14% on Si1 (mostly p) and 8% on N1 (mostly p), and 2% on the half of the atoms that is furthest from the defect.", "bonds_and_near_distances_that_change_most_Å_from_0_to_-1": ["Si3–Si4 3.488 → 3.224", "Si4–Si2 3.353 → 3.222", "N1–Si8 1.767 → 1.718", "Si7–N1 1.767 → 1.718", "N2–Si4 1.740 → 1.787", "Si4–N3 1.740 → 1.787", "N1–Si4 1.754 → 1.792", "Si6–Si1 2.216 → 2.180"], "shortest_distances_between_a_vacancy's_neighbours_Å": ["Si–Si 2.37 → 2.37 (3.00 in the perfect crystal)", "Si–Si 3.35 → 3.22 (3.00 in the perfect crystal)", "Si–Si 3.49 → 3.22 (3.00 in the perfect crystal)"], "columns": "atom | place at x = 0, in Å from the defect's middle | move to x = 1, in Å | moments at x = 0 and 1, in μB", "nearest_atoms": ["Si1 | 0.34 0.99 0.00 | -0.01 0.06 0.00 | 0.00 0.13", "Si2 | 1.13 -1.01 0.00 | 0.03 0.07 0.00 | 0.00 0.05", "Si3 | -0.45 -2.77 0.00 | 0.00 0.10 0.00 | 0.00 0.05", "Si4 | -1.91 0.40 0.00 | 0.07 -0.16 0.00 | 0.00 0.29", "Si5 | 0.96 2.38 1.61 | 0.03 0.01 -0.02 | 0.00 0.04", "Si6 | 0.96 2.38 -1.61 | 0.03 0.01 0.02 | 0.00 0.04", "N1 | -3.04 -0.94 0.00 | -0.15 0.00 0.00 | 0.00 0.08", "N2 | -2.12 1.12 -1.57 | 0.01 -0.04 0.02 | 0.00 0.02", "N3 | -2.12 1.12 1.57 | 0.01 -0.04 -0.02 | 0.00 0.02"]}, "curves_in_HSE06": {"columns": "x | Q in u½Å | the cell's energy in eV above its own minimum, of Si_N–v_N(0) | of Si_N–v_N(-1). Brackets mark a point that the curve leaves out, as one charge's electrons are changing their state there or before it, and a dash one that wasn't obtained.", "points": ["-2.16 | -3.60 | 2.595 | (4.530)", "-1.58 | -2.64 | 1.398 | (3.195)", "-1.04 | -1.73 | 0.600 | 2.074", "-0.50 | -0.84 | 0.141 | 1.168", "0.00 | 0.00 | 0.000 | 0.530", "0.25 | 0.42 | 0.034 | 0.301", "0.50 | 0.83 | 0.137 | 0.135", "0.75 | 1.25 | 0.307 | 0.034", "1.00 | 1.67 | 0.543 | 0.000", "1.51 | 2.51 | 1.213 | 0.142", "2.04 | 3.40 | 2.172 | 0.599", "2.59 | 4.32 | 3.414 | 1.394", "3.19 | 5.31 | 5.016 | 2.592"]}, "repeats": {"HSE06_in_84_sites_at_one_k_point": {"level_above_valence_band_eV": 3.68, "distance_u½Å": 1.64, "relaxation_energies_eV": [0.75, 0.75], "barriers_eV": {"electron": 0.73, "hole": "over 2.5"}, "sum_of_that_cell's_own_two_relaxation_energies_at_those_structures_eV": {"HSE06 in our DFT code": 0.987, "HSE06 in VASP 6.6.1, at 600 eV": 0.99}}}, "host_crystal": {"primitive_cell_Å": ["0.0000 0.0000 -2.9061", "3.8027 -6.5865 0.0000", "-7.6055 0.0000 0.0000"], "supercell_matrix": [[0, 2, 1], [0, 1, -1], [-4, -1, 0]], "nearest_image_Å": 13.2, "means_over_directions_in_r²SCAN": {"optical_permittivity": 4.02, "static_permittivity": 7.75, "mean_longitudinal_optical_phonon_meV": 130}, "masses_of_one_band_and_valley_in_HSE06": {"electron": {"density_of_states": 0.71, "harmonic_mean": 0.47}, "hole": {"density_of_states": 1.0, "harmonic_mean": 0.96}}}, "notes_on_the_results": {"notes_with_values_in_HSE06_unless_they_name_another_method": ["This Si_N–v_N(-1) lies 0.11 eV above the lowest that was found at that charge, which lies on site 2 of N's 2 kinds (3 Si at a mean 1.74 Å in the crystal) and site 2 of N's 2 kinds (3 Si at a mean 1.74 Å in the crystal). The level between the two charges' lowest states, which needs a change of site, is at 3.64 eV from the valence band's edge.", "Si_N–v_N(-1) is never the lowest charge (a negative U), by at least 0.02 eV: 0 and -2 are equal at 3.62 eV from the valence band's edge, though their lowest states and its own aren't all on one kind of site."]}, "run_times": ["HSE06 relaxation and search for lower electronic states in our DFT code, 4 runs (167 atoms): 14 to 26 s each on one H200.", "HSE06 in our DFT code: both charges' relaxations, the points of both curves, and the searches for lower electronic states, 2 runs (83 to 167 atoms): 55 to 148 s each on one H200.", "HSE06 relaxation of the perfect supercell, and band edges in the primitive cell, in our DFT code, 2 runs (84 to 168 atoms): 14 to 27 s each on one H200.", "HSE06 electron–phonon couplings with the band edges in our DFT code (167 atoms): 86 s on one H200.", "DD-r²SCAN in our DFT code: both charges' relaxations, the points of both curves, and the searches for lower electronic states (167 atoms): 133 s on one H200.", "DD-r²SCAN relaxation of the perfect supercell, and band edges in the primitive cell, in our DFT code (168 atoms): 17 s on one H200.", "HISS in our DFT code: both charges' relaxations, the points of both curves, and the searches for lower electronic states (167 atoms): 186 s on one H200.", "HISS relaxation of the perfect supercell, and band edges in the primitive cell, in our DFT code (168 atoms): 37 s on one H200.", "r²SCAN in our DFT code: both charges' relaxations, the points of both curves, and the searches for lower electronic states (167 atoms): 297 s on 32 vCPUs (AMD EPYC).", "r²SCAN relaxation of the perfect supercell, and band edges in the primitive cell, in our DFT code (168 atoms): 12 s on 32 vCPUs (AMD EPYC)."]}